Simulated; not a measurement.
{"formula": "Bi3TiNbO9", "space_group": "I4mm", "property": "orbital make-up of the electronic states", "method": {"name": "r²SCAN, with Löwdin's projections of the states", "program": "our DFT code", "known_error": "In our tests on 61 crystals, our DFT code and VASP agreed within 0.05 eV on a centre and 1 point on a share nine times in ten, but another choice of orbitals often changes a share by 10 to 60% of itself, and typically moves a centre by 0.1 eV, or by 0.3 for an early metal's d and 0.7 for a metal's p."}, "notes": ["Our DFT code projects the states on free atoms' orbitals, made orthogonal by Löwdin's method, and our own script averages over energy, so counts and shares are approximate.", "A shell's centre is the mean energy of the middle 80% of its filled states, over all its element's atoms, and its marks are the means around their 10% and 90% points. Its count includes its share of the bonds, so a formally empty shell has one too.", "What a shell has below the lowest energy that is counted, as in the 2s bands of N, O and F, is left out, so its count can be short.", "Energies are from the valence-band top, and states are counted down to −12 eV, or −17 for Bi 6s. A shell may have gaps between its marks, so its centre is a mean and needn't be a level. Weight in a distant band can pull a mark far out, and the centre too.", "The shares of the highest filled and the lowest empty state are means over any states that are degenerate with them. Those within 0.3 eV can differ, since a flatter band nearby can outweigh that state.", "The rest of the states lies in shells that aren't named, such as most elements' outer s, or in no orbital, as between the atoms. Most metals' empty p shells aren't projected on, so their neighbours' counts and shares take in part of that weight.", "These states are calculated without spin–orbit coupling, which would split Bi 6p.", "The remaining notes are on the crystal's structure and ground state.", "With spin–orbit coupling a gap in r²SCAN is usually too narrow, so it needn't be nearer the real one than the gap without."], "structure": {"cell": {"a": 3.836, "c": 24.955}, "sites": [["Bi", "2a", 0, 0, 0], ["Bi", "2a", 0, 0, 0.1874], ["Bi", "2a", 0, 0, 0.3995], ["Ti", "2a", 0, 0, 0.6097], ["Nb", "2a", 0, 0, 0.7863], ["O", "2a", 0, 0, 0.5388], ["O", "2a", 0, 0, 0.6994], ["O", "2a", 0, 0, 0.862], ["O", "4b", 0, 0.5, 0.1251], ["O", "4b", 0, 0.5, 0.2762], ["O", "4b", 0, 0.5, 0.4501]], "relaxed_in": "r²SCAN", "starting_structure": "a calculated one from the Materials Project"}, "values": {"filled_shells": {"Bi 6s": {"electrons_per_atom": 1.8, "centre_eV": -8.9, "lower_mark_eV": -10.5, "upper_mark_eV": -2.1}, "Bi 6p": {"electrons_per_atom": 1.3, "centre_eV": -3.93, "lower_mark_eV": -5.5, "upper_mark_eV": -1.8}, "Ti 3d": {"electrons_per_atom": 2.0, "centre_eV": -3.56, "lower_mark_eV": -5.1, "upper_mark_eV": -1.8}, "Nb 4d": {"electrons_per_atom": 2.5, "centre_eV": -4.09, "lower_mark_eV": -5.7, "upper_mark_eV": -2.3}, "O 2p": {"electrons_per_atom": 4.9, "centre_eV": -2.71, "lower_mark_eV": -5.2, "upper_mark_eV": -0.8}}, "shares_within_0.3_eV_of_the_valence_band_top_percent": {"O 2p": 94, "Bi 6s": 2, "Bi 6p": 1, "Ti 3d": 1, "the rest": 1}, "shares_within_0.3_eV_of_the_conduction_band_bottom_percent": {"Nb 4d": 47, "Ti 3d": 45, "Bi 6p": 4, "O 2p": 3, "the rest": 2}, "shares_of_the_highest_filled_state_percent": {"O 2p": 94, "Bi 6s": 5, "the rest": 1}, "shares_of_the_lowest_empty_state_percent": {"Nb 4d": 100}}, "ground_state": {"method": "r²SCAN", "program": "our DFT code", "energy_above_hull_meV_per_atom": 56, "magnetic_order": "none"}, "notes_on_the_results": {"notes": ["The remaining notes are on the crystal's structure and ground state.", "The crystal lies 56 meV per atom above another structure of this formula, one from the Materials Project in space group P2_1.", "Without spin–orbit coupling, a wide gap in r²SCAN of an oxide of Bi is typically within about 10% of the measured edge of absorption."]}, "run_times": {"this_property": ["Our DFT code, r²SCAN single point with density of states (14 atoms, 7×7×7 k-mesh, 15×15×15 k-mesh for the density of states): 42 s on 16 vCPUs (AMD EPYC)."]}}